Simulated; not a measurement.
{"formula": "NaCa2IO6", "space_group": "P2_1/c", "property": "doping limits", "method": {"name": "r²SCAN supercells of the charged native defects, at one k-point, corrected for their size, and set against HSE06's band edges", "program": "VASP 6.6.1, with our DFT code for the band edges and the permittivity, and pydefect 0.10.1 for the correction", "known_error": "Where two crystals' limits differed by 0.75 eV or more, the one with the lower value had reached the higher measured carrier density in 26 of 26 p-type pairs, mostly against three oxides, and 36 of 47 n-type ones, and in wide gaps the limits can be too hopeful by 0.7 eV or more."}, "notes": ["The limits are from vacancies of Na, Ca, I and O; the vacancy of a whole IO₆ ion; interstitial Na, Ca, I and O; the antisites O on Na, O on Ca, O on I, Na on O, Ca on O, Ca on Na, I on O, I on Na, I on Ca, Na on Ca, Na on I and Ca on I. Net charges are in brackets, with any spin. With its electrons paired, each is taken at its usual charges, or, if it has none, at growing charges of both signs, up to one that is too great for it, and beyond 4 only as far as its ions' full charges lead. Unpaired electrons are tried where one of those states has a level for them. A listed state needn't be the defect's stable one anywhere in the gap, and at a high charge may include carriers that the host traps beside it. No molecular ion was calculated as an interstitial. The supercell has 80 atoms, and its images lie 11.0 Å apart. There, at one mean-value k-point, away from Γ, VASP relaxed 159 defect structures with PBEsol, and then, with r²SCAN, each defect's best at each charge that it held. A relaxation stops, often at its first step in the second functional, once it is predicted to gain under 4 meV more in the first or 8 meV in the second, and that gain is counted. One that runs out of steps may have up to 50 meV left. The size correction (after Kumagai and Oba) uses a static permittivity of 8.8 to 12.4 by axis.", "A limit is the Fermi level at which the first of these native defects costs nothing, and says nothing of whether a dopant dissolves or is shallow. The growth may be as rich in I as the element is at 0 K, and isn't limited by the hot gas.", "The remaining notes are on the crystal's structure and ground state.", "The gap in r²SCAN is typically 20 to 30% too narrow, by our tests."], "caution": "Some of these results are doubtful; see the notes after them.", "structure": {"cell": {"a": 5.517, "b": 5.797, "c": 9.566, "beta": 124.07}, "sites": [["Na", "2a", 0, 0, 0], ["Ca", "4e", 0.2246, 0.0593, 0.7436], ["I", "2d", 0.5, 0, 0.5], ["O", "4e", 0.1769, 0.1749, 0.4543], ["O", "4e", 0.2636, 0.7333, 0.4276], ["O", "4e", 0.3933, 0.0565, 0.2789]], "relaxed_in": "r²SCAN", "starting_structure": "a calculated one from the Materials Project"}, "values": {"host_band_gap_eV": 4.89, "p_type_limit_above_valence_band_eV": 2.2, "n_type_limit_below_conduction_band_eV": null, "growth_for_these_limits": "the one that needs the least gas", "are_only_lower_bounds": true}, "ground_state": {"method": "r²SCAN", "program": "our DFT code", "energy_above_hull_meV_per_atom": 0, "magnetic_order": "none"}, "notes_on_the_results": {"notes": ["Aligned by the mean electrostatic potential, HSE06's valence-band top lies 0.84 eV below r²SCAN's, and its conduction-band bottom 0.38 eV above r²SCAN's, whose gap is 3.66 eV with the supercell's settings. These values leave out spin–orbit coupling, which hardly changes the ground state's gap. The chemical potentials are bounded by the crystal's competing phases, calculated in our DFT code with r²SCAN at 0 K, and by O₂ at 1000 K and 1 bar, with free energies from CODATA and the NIST-JANAF tables. Any lower form of its own formula is ignored.", "p-type limit: 2.20 eV, counted from the valence-band top into the gap. With the Fermi level there, Ca on Na (+) costs nothing. This is with chemical potentials, counted from the elements at 0 K, of −2.15 eV for Na, −5.44 eV for Ca, −0.82 eV for I and −1.00 eV for O, in equilibrium with solid Na₅IO₆ from the Materials Project, solid CaO from the Materials Project and solid NaI from the Materials Project. By these energies the crystal can't form from O₂ at 1000 K and 1 bar (−1.10 eV for O), so the growth that needs the least of that gas is taken, whether or not it is the best. For p-type doping it is usually the worst.", "In that growth, with the Fermi level at the valence-band top, the formation energies, in the order in which the donors would pin it, are −2.20 eV for Ca on Na (+), −2.07 eV for the O vacancy (2+), −4.76 eV for the IO₆ vacancy (5+), −1.76 eV for interstitial Ca (2+), −2.30 eV for Na on O (3+), −0.63 eV for interstitial Na (+), −3.25 eV for I on Na (6+), −2.03 eV for Ca on O (4+), −2.03 eV for the IO₆ vacancy (4+, spin 1/2), −2.51 eV for I on Na (5+, spin 1/2), −0.98 eV for Ca on O (3+, spin 1/2), −0.57 eV for Na on O (2+, spin 1/2), −0.25 eV for the O vacancy (+, spin 1/2), −0.47 eV for interstitial I (5+), −0.21 eV for I on Ca (3+), −0.18 eV for I on O (5+), 0.45 eV for interstitial I (4+, spin 1/2), 0.51 eV for I on O (4+, spin 1/2), 1.04 eV for I on O (6+, spin 1/2), 1.58 eV for I on O (7+), 0.55 eV for Ca on O (2+), 0.99 eV for I on O (3+), 1.29 eV for I on Ca (2+, spin 1/2), 2.86 eV for O on Na (3+), 2.02 eV for I on O (2+, spin 1/2), 1.16 eV for Na on O (+), 3.96 eV for O on Na (2+, spin 1/2), 5.41 eV for O on I (2+, spin 1/2), 2.92 eV for I on O (+), 3.71 eV for O on Na (+), 5.56 eV for O on Ca (+, spin 1/2) and 6.70 eV for O on I (+). Where a defect costs more at a greater charge, by these energies it never takes that charge with the Fermi level in the gap. For a lower form of Ca on O (2+), a lower form of Ca on O (4+) and a lower form of I on O (7+) there is only a rough estimate from PBEsol, by which each would pin the Fermi level later. Ca on Na (+) has 6 O at 2.26 to 2.31 Å, where Na had 6 O at 2.27 to 2.36 Å.", "n-type limit: not settled, since a calculation gave no energy for the I vacancy (7−), Na on I (6−) and Ca on I (5−), which might pin first. The structures that did settle put it at 1.41 eV or more, counted from the conduction-band bottom into the gap. With the Fermi level at that value, the Na vacancy (−) and Na on Ca (−) cost nothing. This is with chemical potentials, counted from the elements at 0 K, of −2.55 eV for Na, −5.44 eV for Ca, −0.42 eV for I and −1.00 eV for O, in equilibrium with solid CaO from the Materials Project and solid NaI from the Materials Project. By these energies the crystal can't form from O₂ at 1000 K and 1 bar (−1.10 eV for O), so the growth that needs the least of that gas is taken, whether or not it is the best. For p-type doping it is usually the worst.", "In that growth, with the Fermi level at the conduction-band bottom, the formation energies, in the order in which the acceptors would pin it, are −1.41 eV for the Na vacancy (−), −1.41 eV for Na on Ca (−), −1.79 eV for the Ca vacancy (2−), 0.79 eV for O on Na (3−), 0.78 eV for interstitial O (2−), 1.04 eV for O on Na (2−, spin 1/2), 1.27 eV for O on Ca (2−), 4.02 eV for O on I (5−), 3.88 eV for O on I (4−, spin 1/2), 4.18 eV for Na on O (3−), 4.29 eV for I on O (3−), 1.48 eV for O on Na (−), 4.64 eV for O on I (3−, spin 1), 1.92 eV for interstitial O (−, spin 1/2), 4.64 eV for I on O (2−, spin 1/2), 4.65 eV for Na on O (2−, spin 1/2), 2.34 eV for the Ca vacancy (−, spin 1/2), 5.14 eV for Ca on O (2−), 5.28 eV for O on I (2−, spin 1/2), 3.17 eV for O on Ca (−, spin 1/2), 4.50 eV for I on O (−), 4.55 eV for Na on O (−), 6.26 eV for Ca on O (−, spin 1/2) and 7.32 eV for O on I (−). Where a defect costs more at a greater charge, by these energies it never takes that charge with the Fermi level in the gap. For a lower form of O on Na (3−) there is only a rough estimate from PBEsol, by which it would pin the Fermi level later. Around the Na vacancy (−), its 6 nearest O (at first 2.27 to 2.36 Å away) move about 0.05 Å outwards.", "HSE06 often falls short in a gap this wide. DD-RSH-CAM, a hybrid whose exact exchange follows the crystal's screening in r²SCAN, puts the band edges 7.1 eV apart, by our DFT code and without spin–orbit coupling. In oxides that is often 0.5 eV or more too wide. With its edges in place of HSE06's, the same defects would give a p-type limit of 3.68 eV. That can't be trusted across so large a difference, but the limits from HSE06 are probably too hopeful.", "Interstitial I (7+), interstitial I (6+), O on Ca (2+), I on Ca (5+) and I on Ca (4+) are left out, since each doesn't hold that charge here, and takes electrons from the valence band or from distant atoms. O on I (3+), O on Ca (4−), O on I (7−) and Ca on O (4−) are left out, since each gave no energy, so a limit may in truth lie deeper in the gap. Whether a defect holds a charge was tested only in PBEsol or r²SCAN, so a state that is left out might be held with the Fermi level between r²SCAN's band edge and HSE06's. One of the runs for each of Na on O (3−), Ca on O (2−) and I on O (3−) gave no usable energy, so a cheaper form may have been missed. A hole or an electron in a wide orbital that is made of a band's own states is taken to move with that band's edge from r²SCAN to HSE06. The formation energies above include that change, which is 0.84 eV for O on Na (2+, spin 1/2), 0.84 eV for O on Ca (+, spin 1/2), 0.84 eV for I on O (6+, spin 1/2) and 0.84 eV for the Ca vacancy (−, spin 1/2)."]}, "run_times": {"this_property": ["Our DFT code, r²SCAN single point (20 atoms, 36 k-points): 14 s on 4 vCPUs (Intel Xeon).", "Our DFT code, HSE06 single point with band energies (20 atoms, 24 k-points, bands at 3 k-points): 67 s on 16 vCPUs (Intel Xeon).", "Our DFT code, r²SCAN single point with band energies (20 atoms, 72 k-points, bands at 4 k-points): 19 s on 4 vCPUs (Intel Xeon).", "Our DFT code, r²SCAN DFPT Γ-point phonons, permittivity and Born charges with their ground state (20 atoms, 36 k-points, further k-points of its own for the field's response): 41 s on 16 vCPUs (AMD EPYC).", "pydefect, finite-size charge corrections, 200 runs: 1 to 5 s each on 4 vCPUs, summing to 8.2 min.", "Our DFT code, r²SCAN DFPT permittivity and Born charges with their ground state (20 atoms, 36 k-points, further k-points of its own for the field's response): 15 s on 16 vCPUs (AMD EPYC).", "Our DFT code, RPA@r²SCAN dielectric matrix at one q-point with its ground state (20 atoms, 2 k-points, 1,057 empty bands, 150 eV screening cutoff): 46 s on 16 vCPUs (Intel Xeon).", "Our DFT code, DD-RSH-CAM single point (20 atoms, 24 k-points): 83 s on 16 vCPUs (Intel Xeon).", "Our DFT code, DD-RSH-CAM's screened stand-in single point with band energies (20 atoms, 24 k-points, bands at 3 k-points): 80 s on 16 vCPUs (Intel Xeon).", "Its runs, timed or not, include those on the perfect crystal, and any on an element, but not those behind its hull of competing phases."]}}